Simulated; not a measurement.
{"formula": "Ba2IrPtIn4", "space_group": "Amm2", "property": "surface energy and work function", "of": {"face": "(0 0 1)", "terminations": ["half a plane of Ba, with Ba at 1.19 Å, 2 In at 2.54 Å and Ir at 3.14 Å beneath it as cut", "half a plane of Ba, with 2 In at 1.35 Å and Pt at 2.00 Å beneath it as cut"]}, "method": {"name": "r²SCAN on a slab", "program": "dft", "known_error": "In our r²SCAN tests, work functions were 0.2 eV too low on average and up to 0.7 (37 faces of 16 crystals), and five elements' mean surface energies within 21% of measurement; compounds' are untested."}, "notes": ["The surface stress is rough: in our test on one face of a metal, it went from 0.8 to 1.9 N/m with the mesh and the thickness.", "The cut leaves half of one plane on each side, and a face that ends in a whole plane can have very different values.", "The cut breaks 24.6 Ba–In (3.60 to 3.75 Å), 4.1 Ba–Ir (3.14 to 3.51 Å) and 2.7 Ba–Pt (3.19 Å) bonds per nm², for the two new faces together.", "The slab's two sides differ, so its energy and stress are their means, and any pair of numbers is in the order of the terminations.", "The slab is bare and stoichiometric. A learned potential (PET-OMat) chose its cut and starting positions, from which r²SCAN relaxed it, with its middle held. A reconstruction may have been missed, and no other thickness was tried.", "The values leave out spin–orbit coupling."], "values": {"mean_surface_energy_J_per_m2": 0.7, "work_function_eV": [1.98, 2.67], "mean_tensile_surface_stress_averaged_over_directions_N_per_m": 0.6, "outer_atoms_move_out_from_slab_middle_A": [{"Ba": -0.3}, {"Ba": -0.14}]}, "structure": {"cell": {"a": 8.089, "b": 4.524, "c": 11.644}, "sites": [["Ba", "2a", 0, 0, 0], ["Ba", "2b", 0.5, 0, 0.1018], ["Ir", "2a", 0, 0, 0.2694], ["Pt", "2b", 0.5, 0, 0.8281], ["In", "4c", 0.1901, 0, 0.7177], ["In", "4c", 0.3031, 0, 0.3839]], "relaxed_in": "r²SCAN", "starting_structure": "a calculated one from the Open Quantum Materials Database", "slab": {"atoms": 48, "thickness_A": 17.5, "surface_cell": {"a": 8.09, "b": 9.05, "gamma": 90.0}}}, "ground_state": {"method": "r²SCAN", "program": "dft", "energy_above_hull_meV_per_atom": 0, "magnetic_order": "none"}, "notes_on_the_results": {"notes": ["Another cut of this face gives 0.67 J/m², as the mean of its two sides."]}, "run_times": {"this_property": ["The learned potential PET-OMat, first guess at the structure, which DFT may not use (8 atoms): 10 s on 4 vCPUs (AMD EPYC).", "The learned potential PET-OMat, screening and relaxations of candidate slabs, 3 runs (at most 112 atoms): from 22 s (1 face) to 2.2 min (13 faces) on 16 vCPUs, summing to 3.1 min.", "r²SCAN relaxation in a fixed cell, 5 runs (cell with vacuum): from 52 s (24 atoms, 40 k-points, 7 steps) to 2.9 min (40 atoms, 20 k-points, 7 steps) on 16 vCPUs (Intel Xeon), summing to 10 min.", "r²SCAN single point, 10 runs: from 15 s (8 atoms, 1,008 k-points) to 3.6 min (48 atoms, 42 k-points, cell with vacuum) on 16 vCPUs, summing to 15 min.", "Together these used 7.7 vCPU-hours.", "These runs were for 5 cuts of its faces together."]}}